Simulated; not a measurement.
{"formula": "Y2C3", "space_group": "I-43d", "property": "dilute substitutional solute", "of": {"solute": "Se"}, "method": {"name": "r²SCAN supercell, relaxed in a fixed cell and corrected for its strain", "program": "dft", "known_error": "In pure non-magnetic metals, plain r²SCAN missed 22 measured heats of solution by 0.13 eV on average and up to 0.5, 32 changes of volume by 0.6 Å³ and up to 3.8, with transition metals' the worst, and 18 bindings with a vacancy by 0.07 eV and up to 0.2, and all three heats at saturation were 0.3 to 0.7 eV too high; no compound was checked."}, "notes": ["One atom of Se took the place of one of C or Y in a supercell of 80 atoms that repeats every 11.7 Å, and the atoms were relaxed in the fixed cell. Each of two unlike sites was calculated.", "Only the kinds of vacancy beside the solute were calculated, and the host's commonest may be another."], "caution": "Some of these results are doubtful; see the notes after them.", "values": {"replaces": "C", "heat_of_solution_from_its_element_eV": 0.12, "chemical_potential_of_the_replaced_atom_for_that_heat_from_its_element_eV": -0.32, "heat_of_solution_at_saturation_eV": 4.08, "change_of_volume_Å3_per_solute_atom": 11.9, "strongest_binding_with_a_neighbouring_vacancy_eV": 4.08, "that_vacancy_is_of": "C"}, "structure": {"cell": {"a": 8.243}, "sites": [["Y", "16c", 0.0501, 0.0501, 0.0501], ["C", "24d", 0.2944, 0, 0.25]], "relaxed_in": "r²SCAN", "starting_structure": "a calculated one from the Materials Project"}, "ground_state": {"method": "r²SCAN", "program": "dft", "energy_above_hull_meV_per_atom": 70, "magnetic_order": "none"}, "notes_on_the_results": {"notes": ["Its heat of solution on C is 0.12 eV, counted from trigonal Se (space group P3_121). By these energies the host lies above a mixture of other phases, and so can't grow in equilibrium. The conditions that those would set stand in for its growth, with a chemical potential, counted from the element at 0 K, of −0.32 eV for C. The heat would be 2.46 eV on Y. At saturation the heat on C is 4.08 eV, with chemical potentials, counted from the elements at 0 K, of −3.96 eV for Se and −0.32 eV for C, in equilibrium with solid Y₃C₄ from the Materials Project, solid Y₄C₇ from the Materials Project and solid Y₂CSe from Alexandria. That heat depends on how stable solid Y₂CSe really is, for which only a predicted structure was used. The higher the heat at saturation, the less dissolves. The host lies 70 meV per atom above its competing phases of other formulas, and is taken as level with them for the chemical potentials, which is a convention: setting them by the host and some of those phases could move a heat by many times that much.", "With the Se on C, relaxing moves the nearest atom, C, by 0.48 Å outwards. The Se ends 0.15 Å off the site, and as nearest neighbours has 1 C at 1.89 Å. By the cell's stress and the host's bulk modulus, each atom of Se would swell the crystal by 11.9 Å³, or 85% of a mean atom's volume. For the fixed cell's strain, 0.04 eV has been taken off its energy there. For a large misfit, larger cells changed the heats by up to 0.2 eV in our three tests, and may change them by more. The solute is set against the supercell relaxed without it, which lies 0.19 eV under the undistorted crystal. This state has no moments, and no run started with one on the solute.", "On Y the Se would change the volume by +7.3 Å³, ends 0.94 Å off the site, and has 1 C at 2.09 Å.", "Its binding energy with a vacancy of C at 1.33 Å is 4.08 eV, so they attract. There the Se, which is on C, moves 0.66 Å towards the empty site, which is 50% of the way. That is counted from the solute and the vacancy in cells of their own, with every cell corrected for its strain. Each cell is also set against the host as that relaxes once the cell's defects are undone. Against the undistorted host, the binding of 4.08 eV would be 3.89 eV.", "A vacancy of C at 1.33 Å gains 4.08 eV beside the Se, and alone takes only 0.36 eV in the growth for which the heat of solution is given. So by these energies the Se would make its own vacancy, and dissolve more cheaply than the heat of solution says, which is for the lone atom.", "No site between the atoms was calculated. Each cell was relaxed again after the Se, or a lone vacancy's neighbour, had been pushed 0.3 Å off its place, so that no symmetry could hold it. That lowered the cell's energy by 0.14 eV for the lone Se on C and 0.15 eV for the lone Se on Y, and the results above are for those forms. A lower form may still have been missed. Zero-point motion and the entropy of vibrations are left out."]}, "run_times": {"this_property": ["Choice of a supercell: 3 s on 16 vCPUs (AMD EPYC).", "r²SCAN single point (20 atoms, 500 k-points): 27 s on 4 vCPUs (AMD EPYC).", "r²SCAN single point, 2 runs (5×5×5 k-mesh): 2.4 min (79 atoms) and 2.8 min (80 atoms) on 16 vCPUs (AMD EPYC).", "r²SCAN single point, 2 runs (20 atoms, 500 k-points): 39 to 48 s each on 4 vCPUs (Intel Xeon).", "r²SCAN single point, 10 runs (5×5×5 k-mesh): from 78 s to 4.3 min (both of those: 80 atoms) on 16 vCPUs (AMD EPYC), summing to 27 min.", "r²SCAN relaxation in a fixed cell, 12 runs (16 k-points): from 30 s (80 atoms, 7 steps) to 3.2 min (80 atoms, 15 steps) on 16 vCPUs (AMD EPYC), summing to 16 min.", "r²SCAN relaxation in a fixed cell, 2 runs (16 k-points): 58 s (80 atoms, 6 steps) and 96 s (79 atoms, 11 steps) on 16 vCPUs (AMD EPYC).", "Together these used 14 vCPU-hours.", "Its runs, timed or not, include those on the perfect crystal, but not any shared ones behind its elements' energies and its competing phases."]}}